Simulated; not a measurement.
{"material": "amorphous Zn₇₀Si₃₀ oxide", "nominal_atomic_percent": {"O": 56.52, "Si": 13.04, "Zn": 30.43}, "how_its_cells_were_made": "The learned potential PET-MAD-S 1.6 cooled 6 melts of about 100 atoms (starting temperature 3200 to 3800 K) at 71 to 84 K/ps, with its pressure corrected to DFT's, to 45% of their starting temperature, and then to 300 K in a few ps. VASP, in r²SCAN+rVV10 without spin, then relaxed each glass's atoms and volume at 0 K. Springs kept the hot anions from pairing. So fast a quench leaves more disorder than a real glass has, and the composition may really crystallise or unmix.", "cell": "Number 3 of 6. One cell's values scatter about the glass's.", "atoms_in_the_cell": {"O": 56, "Si": 13, "Zn": 30}, "structure": {"method": "A learned potential's quench, last relaxed in r²SCAN+rVV10 by our DFT code.", "cubic_cell_side_angstrom": 10.736, "positions_angstrom": {"O": [[5.81, 2.13, 9.01], [9.74, 9.03, 7.23], [1.2, 6.12, 7.25], [6.86, 10.15, 5.76], [8.83, 3.0, 4.87], [9.79, 4.47, 6.86], [7.82, 0.53, 10.19], [2.67, 0.94, 5.28], [8.73, 3.63, 10.29], [1.74, 9.54, 7.55], [9.56, 3.45, 2.38], [0.06, 0.64, 5.6], [1.08, 1.82, 3.38], [6.29, 9.66, 8.14], [3.06, 3.07, 7.63], [0.15, 5.85, 4.18], [4.63, 5.51, 2.78], [0.74, 4.19, 8.95], [10.17, 10.13, 10.0], [2.5, 6.76, 0.95], [8.16, 8.56, 9.91], [5.18, 0.29, 3.04], [6.58, 6.29, 8.86], [2.13, 0.5, 9.54], [5.59, 1.35, 6.48], [0.16, 5.43, 0.87], [0.97, 2.23, 0.71], [3.17, 9.53, 2.04], [4.48, 3.35, 4.47], [4.54, 9.45, 5.76], [4.77, 10.56, 0.37], [0.28, 7.73, 1.93], [4.15, 4.43, 10.51], [0.3, 10.43, 2.07], [10.47, 1.67, 8.28], [0.72, 7.59, 9.99], [8.24, 6.06, 3.89], [5.88, 3.88, 7.16], [5.36, 7.56, 0.33], [3.28, 8.66, 9.32], [7.96, 2.06, 7.49], [4.12, 0.05, 7.87], [3.17, 5.52, 5.15], [7.16, 2.75, 2.75], [5.83, 5.63, 5.02], [2.14, 3.91, 2.37], [8.56, 9.73, 1.46], [6.37, 7.84, 3.6], [8.95, 0.89, 3.25], [7.41, 7.18, 6.15], [1.47, 8.6, 4.74], [9.61, 6.16, 8.75], [1.05, 3.05, 5.71], [3.26, 1.52, 1.85], [9.46, 9.1, 3.83], [7.16, 5.59, 0.84]], "Si": [[0.9, 6.86, 0.7], [8.65, 9.94, 10.59], [2.89, 10.11, 8.65], [1.22, 1.62, 4.99], [4.11, 0.11, 1.8], [8.68, 2.47, 3.36], [4.48, 4.99, 4.3], [1.87, 2.34, 2.07], [5.48, 10.35, 6.8], [6.98, 6.76, 4.64], [6.41, 2.4, 7.5], [9.53, 10.25, 2.66], [10.67, 5.22, 7.98]], "Zn": [[10.71, 10.56, 7.99], [3.64, 8.34, 0.49], [6.1, 6.8, 1.96], [2.68, 9.77, 5.72], [6.57, 5.63, 7.1], [7.87, 8.99, 6.85], [0.8, 0.32, 0.27], [2.2, 4.4, 6.46], [5.92, 0.37, 9.74], [9.39, 4.88, 5.04], [9.71, 7.22, 3.26], [3.89, 2.22, 6.07], [10.64, 3.73, 10.7], [5.84, 9.61, 4.2], [9.71, 2.4, 6.54], [9.81, 8.05, 8.99], [4.31, 3.35, 9.04], [5.53, 2.13, 3.46], [1.63, 6.71, 5.04], [8.74, 2.0, 9.28], [10.49, 9.45, 5.44], [0.35, 4.65, 2.7], [6.29, 8.17, 9.45], [8.17, 5.52, 9.84], [3.32, 5.05, 1.37], [7.87, 3.91, 1.32], [1.48, 9.04, 2.81], [1.88, 7.57, 8.44], [5.5, 5.68, 10.35], [1.5, 2.34, 8.55]]}}, "density": {"method": "The volume that VASP's r²SCAN+rVV10 gave after the learned potential's quench.", "known_error": "It was 4% from the measured density (root mean square) in 45 oxide glasses and dense films.", "g_per_cm3": 4.32}, "thermal_conductivity": {"method": "Calculated by the harmonic theory of Allen and Feldman, in r²SCAN+rVV10 without spin, by our plane-wave PAW DFT code. That relaxed the cell's atoms again at its volume, to 0.003 eV/Å, and found its force constants by perturbation theory, at 500 eV and Γ. They were interpolated to 4×4×4 wavevectors, with the long-ranged forces of the Born charges. A mode's diffusivity sums its couplings to the others by the heat flux, and we gave that sum's delta function a Gaussian's standard deviation of 1.2 meV, which is four spacings of the lower half of the modes. The modes have Bose–Einstein statistics, and the structure is frozen at every temperature. Anharmonicity, the long free paths of sound waves, any electrons' heat and a film's interfaces are left out.", "known_error": "It usually reads low, and it failed its check on films. For about 55 bulk oxide glasses at room temperature, it gave a median 0.8 of the measured value, and 0.65 to 1.1 for eight in ten. About a quarter of those were measured as diffusivities, which we multiplied by our own heat capacities. For 19 oxide and nitride films the median was 0.8 too, but that range was 0.5 to 1.6, and it predicted the changes between one laboratory's films no better than assuming none. In–Zn and In–Ga–Zn oxides read 0.45 to 0.75, and no oxide of Hf or Zr could be checked. Other temperatures are nearly unchecked, and the cold values can be much lower still, as Si₃N₄'s was at 100 K.", "at_300_k_w_per_m_k": 0.663, "along_x_y_and_z_at_300_k_w_per_m_k": [0.621, 0.678, 0.689], "by_temperature_w_per_m_k": {"100 K": 0.41, "150 K": 0.515, "200 K": 0.583, "250 K": 0.629, "300 K": 0.663, "400 K": 0.706, "500 K": 0.732, "600 K": 0.748}}, "dielectric_response": {"method": "Perturbation theory in r²SCAN+rVV10 by our DFT code, on a shifted 2×2×2 mesh, with the ions' part from the harmonic modes at Γ. One soft mode can dominate that part in a cell.", "known_error": "These weren't themselves checked against measurements. In 356 oxide cells both constants were a median 2% above those of a method in VASP, whose static constant erred by about 25% against measured oxides. That one was 1.6 to 1.8 times too high for five of nine films with much La or Zr, and only 0.4 to 0.6 of the four highest measured constants, those of Nb₂O₅, SrTa₂O₆, LaLuO₃ and a bismuth borate.", "electronic_dielectric_constant": 3.16, "static_dielectric_constant": 8.79, "mean_born_charges_e": {"O": -1.84, "Si": 3.18, "Zn": 2.06}}, "run_times": ["r²SCAN+rVV10 relaxation, perturbation theory with a field and Allen–Feldman sums in our DFT code (99 atoms): 453 s on 16 vCPUs (AMD EPYC)."]}